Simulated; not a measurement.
{"property": "formation energy and charge levels of a defect in a 2D semiconductor or insulator", "host": "monolayer ZrS₂ (1T)", "formula": "ZrS2", "defect": "an interstitial of Ni inside the layer", "symbol": "Ni_i", "series": ["Interstitials in monolayer ZrS₂, with what is put in changing", "Monolayers with Ni as an interstitial, with the host changing"], "method": "Plane-wave PAW DFT, on a free-standing monolayer that repeats only in its plane, with no symmetry and no vibrations. r²SCAN+rVV10 made 8 rough relaxations in a cell of 36 sites at one k-point, from different sites, and from the lowest neutral shapes among 120 relaxations in a learned potential. The search had no starts from the learned potential PET-MAD. In 3,051 other cases its starts gave a neutral form over 0.1 eV (4% of a typical gap) below the other first starts' in 1.0%, and such a form of another defect in 2.4%. That test covered only neutral states.", "no_result": "No interstitial was found, since from every start the neutral atom came out of the layer or displaced another. In the lowest of their ends: One Ni lies 0.33 Å beyond the sheet's outer plane of atoms, in line with a site of S on the sheet's far side along the normal, with 3 S at 2.16 Å and 3 Zr at 2.79 Å.", "run_times": ["r²SCAN+rVV10 single point (36 atoms): 11 s on 4 vCPUs (AMD EPYC).", "r²SCAN+rVV10 rough relaxations of the search, up to eight in turn, in the DFT code, 2 runs (37 atoms): 146 to 883 s each on 4 vCPUs (AMD EPYC 9755).", "relaxations with a learned potential, and not DFT (37 atoms): 3 s on one shared H100."]}